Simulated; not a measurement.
{"formula": "KCd4As3", "space_group": "R-3m", "property": "relaxed structure and formation energy", "method": {"name": "r²SCAN+rVV10", "program": "dft", "known_error": "On compounds with a large volume per atom in our tests, it missed measured formation enthalpies by 0.06 eV per atom and volumes by 1.7% on average. Its competing phases and elements may have used any of our builds. Put on one zero, their energies agreed within 0.13 meV per atom in nine of ten, but about one magnetic run in fifty ended in another state."}, "notes": ["A learned potential took the relaxation's first steps, and DFT finished it. No distortion of lower symmetry was looked for, except any that an order of spins or orbitals brings, so the crystal may be unstable against one.", "The hull is built from a list of measured and predicted phases of these elements, in the same method. Most of those were relaxed by a learned potential and then loosely by DFT, which in a few left the potential's cell as it was.", "A label such as Cd1 counts that element's sites, in the structure's order.", "The formation energy is relative to bcc K, hcp Cd and grey As."], "caution": "Some of these results are doubtful; see the notes after them.", "values": {"formation_energy_eV_per_atom": -0.335, "energy_above_hull_meV_per_atom": 0, "cohesive_energy_eV_per_atom": 2.26, "band_gap_eV": 0.0, "states_at_fermi_level_per_eV_per_atom": 0.01, "unenhanced_sommerfeld_coefficient_mJ_per_K2_per_mol_of_atoms": 0.02, "density_g_per_cm3": 5.73, "volume_Å3_per_atom": 25.83, "magnetic_order": "none", "dimensions_of_bonding": 3, "is_polar": false, "nearest_neighbours_Å": {"Cd–As": 2.65, "K–As": 3.37}, "neighbours": {"K": "6 As at 3.37 Å [KAs₆ octahedron, angles 83 to 97°]", "Cd1": "4 As (1 at 2.65 and 3 at 2.83 Å) and 3 Cd at 3.30 Å [CdAs₄ tetrahedron, angles 105 to 114°]", "Cd2": "4 As (3 at 2.65 and 1 at 3.19 Å) and 3 Cd at 3.30 Å [CdAs₄ tetrahedron, uneven bonds, angles 103 to 115°]", "As1": "8 Cd (6 at 2.83 and 2 at 3.19 Å)", "As2": "4 Cd at 2.65 Å and 3 K at 3.37 Å"}, "shortest_distances_of_other_pairs_Å": {"K–Cd": 3.78}, "lowest_mixture_of_other_formulas": [{"formula": "K2Cd5As4", "space_group": "Cmcm", "share_of_atoms": 0.688, "formation_energy_eV_per_atom": -0.38, "structure_is_by_analogy": true}, {"formula": "Cd3As2", "space_group": "I4_1/acd", "share_of_atoms": 0.312, "formation_energy_eV_per_atom": -0.152, "structure_is_from": "the Materials Project"}], "energy_above_that_mixture_meV_per_atom": -27}, "measured": ["Measured at 200 K: a = 4.471 Å and c = 35.910 Å (He et al., Inorganic Chemistry, 2011; COD 4326068). The relaxed volume is 0.3% smaller. In the measured cell, the relaxed fractional coordinates put every atom within 0.03 Å of its measured place.", "Measured: volume 25.91 Å³/atom (200 K, diffraction)."], "structure": {"cell": {"a": 4.474, "c": 35.752}, "sites": [["K", "3a", 0, 0, 0], ["Cd", "6c", 0, 0, 0.1987], ["Cd", "6c", 0, 0, 0.4107], ["As", "3b", 0, 0, 0.5], ["As", "6c", 0, 0, 0.2728]], "relaxed_in": "r²SCAN+rVV10", "before_relaxation": {"source": "a measured one from the Crystallography Open Database", "space_group": "R-3m", "cell": {"a": 4.471, "c": 35.91}, "sites": [["K", "3a", 0, 0, 0], ["Cd", "6c", 0, 0, 0.1986], ["Cd", "6c", 0, 0, 0.4108], ["As", "3b", 0, 0, 0.5], ["As", "6c", 0, 0, 0.2722]]}}, "notes_on_the_results": {"notes": ["The states at the Fermi level are averaged over about 0.1 eV. The mesh of k-points doesn't resolve so few, so they and the Sommerfeld coefficient are only rough.", "Through its 4 As, Cd1 shares edges with 6 Cd, and corners with 12 Cd (Cd–As–Cd 105 to 180°). Through its 4 As, Cd2 shares edges with 3 Cd, and corners with 10 Cd (Cd–As–Cd 114 to 180°). That count leaves out K.", "Learned potentials relaxed some other structures of this formula and put them higher, and DFT didn't calculate them, so one may still be lower. The nearest is in space group P4/mmm, and is estimated to lie about 25 meV per atom higher.", "The relaxed crystal is itself among the listed phases, one from the Materials Project, and the Materials Project or the COD lists a sample in its space group.", "No lower state came from starting with parallel spins.", "Any gap is under 0.05 eV, as the valence and conduction bands touch or nearly do.", "Its bands, in r²SCAN+rVV10, touch or overlap only slightly, and that functional can close a real gap."]}, "run_times": {"relaxation_and_ground_state": ["r²SCAN+rVV10 single point, 5 runs (8 atoms): from 8 s (50 k-points, spin-polarised) to 17 s (578 k-points) on 4 vCPUs (AMD EPYC), summing to 52 s.", "r²SCAN+rVV10 relaxation (8 atoms, 196 k-points, 5 steps): 5 s on 16 vCPUs (AMD EPYC).", "r²SCAN+rVV10 single point with band energies, 2 runs (8 atoms, 338 k-points): 6 s (bands at 126 k-points) and 23 s (bands at 507 k-points) on 16 vCPUs (AMD EPYC).", "r²SCAN+rVV10 single point with band energies (8 atoms, 338 k-points, bands at 13 k-points): 13 s on 4 vCPUs (AMD EPYC).", "Together these used 13 vCPU-minutes."]}}